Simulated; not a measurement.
{"material": "CuPd(110) on YAlO₃(100) (orthorhombic perovskite structure)", "family": "metal films on oxides and halides", "design": {"metal": "CuPd(110)", "substrate": "YAlO3(100)"}, "interface": "CuPd(110) on YAlO₃(100) (orthorhombic perovskite structure)", "metal_structure": "caesium chloride", "model": "A clean film on a clean face, at 0 K. It is strained to a common cell with at least six of its atoms to a layer, and never to a smaller one or a multiple of that, even where the two lattices match, so it usually meets the face at many different sites. The work of adhesion is the work to part them, or twice the metal's surface energy if that is less. The contact angle follows from it by the Young–Dupré equation.", "method": "r²SCAN+rVV10 with PAW at 450 eV, in the DFT code. The learned potential PET-MAD searched for the face's reconstruction and the film's placing, and DFT relaxed the lowest that it found, with the ceramic's lower half held and the film's outer layers rigid. There is no dipole correction. Each material's crystal and surface energy, and an insulator's band edges, were calculated once beforehand, and aren't among this design's timed runs.", "check_against_measurements": {"summary": "The work of adhesion was compared with published wetting, mostly read at second hand (Harding 1970, Ogino 1973, Li 1992, Gladkikh 2015, and others). Nearly all is of liquid drops, whose works were divided by 0.78, the median ratio of the liquids' measured tensions to the calculated surface energies. On 46 pairs, changes were 0.73 J/m² off, against 0.84 for predicting none, but changes of substrate alone were no better than predicting none, and Fe, Co and Ni on silica came out about 1 J/m² too low. So the least change is supported only for a change of metal. A single contact angle, fitted to all pairs, does better, at 0.60. Pairs that reacted in the laboratory were left out, though some are allowed here, such as Ti on MgO. The angle was not scored, and the height and the barrier are unchecked. Three pairs that were found later, on Y₂O₃ and BaTiO₃, were missed by 0.4 to 0.6 J/m², and leave those figures nearly as they are. Only 16 of the listed crystals were compared, so the rest are unchecked, as are films of Sb, Bi and compounds.", "properties": {"work of adhesion": {"bar": "missed, with an error in a change of 0.73 J/m² where at most 0.45 was allowed, and 73% of signs right where 80% were needed", "least_change_taken_as_resolved": "0.8 J/m²"}}, "failed": {"a work of adhesion's change between two substrates": "an error in a change of 0.68 J/m², against a bar of 0.45 and 0.60 for predicting no change"}}, "warnings": ["The film is perfectly ordered, and none of its elements is let gather at a face. Its contact angle is only formal."], "work_of_adhesion_J_per_m2": 1.39, "work_to_part_J_per_m2": 1.39, "work_to_part_before_sides_relax_J_per_m2": 1.57, "work_to_part_by_PET_MAD_J_per_m2": 1.0, "given_back_as_sides_relax_J_per_m2": {"film": 0.06, "ceramic": 0.13}, "contact_angle_degrees": 107, "metal_surface_energy_J_per_m2": 1.95, "ceramic_surface_energy_mean_of_both_faces_J_per_m2": 1.93, "first_layer_above_highest_ceramic_atom_angstrom": 2.05, "first_layer_to_nearest_ceramic_atom": {"Cu–O": {"least_angstrom": 1.95, "mean_angstrom": 2.73, "film_atoms": 3, "film_atoms_near_the_least": 1, "near_means_within_angstrom": 0.35}, "Cu–Y": {"least_angstrom": 3.4, "mean_angstrom": 3.51, "film_atoms": 3, "film_atoms_near_the_least": 3, "near_means_within_angstrom": 0.35}, "Cu–Al": {"least_angstrom": 3.45, "mean_angstrom": 3.53, "film_atoms": 3, "film_atoms_near_the_least": 3, "near_means_within_angstrom": 0.35}, "Pd–O": {"least_angstrom": 2.15, "mean_angstrom": 2.82, "film_atoms": 3, "film_atoms_near_the_least": 1, "near_means_within_angstrom": 0.35}, "Pd–Y": {"least_angstrom": 2.73, "mean_angstrom": 3.43, "film_atoms": 3, "film_atoms_near_the_least": 1, "near_means_within_angstrom": 0.35}, "Pd–Al": {"least_angstrom": 3.17, "mean_angstrom": 3.64, "film_atoms": 3, "film_atoms_near_the_least": 2, "near_means_within_angstrom": 0.35}}, "in_the_top_angstrom_of_a_cell_of_the_bare_face": "4 O, 1 Y and 2 Al", "area_angstrom2": 38.1, "film_principal_strains": [0.0134, 0.0061], "angle_as_laid_between_film_shortest_in_plane_bond_and_face_shortest_repeat_degrees": 0.0, "k_mesh": [5, 4, 1], "electron_barrier_with_HSE06_edges_eV": 3.81, "ceramic_HSE06_gap_on_its_mesh_eV": 7.38, "barrier_range_over_the_middle_atoms_eV": 0.23, "barrier_definition": "The bulk's HSE06 conduction edge, lined up on the electrostatic potential at the slab's middle atoms, less the slab's r²SCAN+rVV10 Fermi level. The range is the span of those atoms' line-ups. That span is between single sites of a thin, relaxed slab, and isn't the mean's error. In 173 test designs the innermost atoms alone moved the mean by at most about 0.25 eV.", "bulk_HSE06_and_r2SCAN_edges_seconds_on_16_CPUs": 37, "crystals": ["YAlO₃ is indexed in Pnma, with a = 5.310 Å, b = 7.362 Å, c = 5.168 Å, as DFT relaxed it. It started from the Materials Project's entry mp-3792, which PET-MAD relaxed first.", "CuPd is indexed in Pm-3m, with a = 2.966 Å, as DFT relaxed it. It started from the Crystallography Open Database's entry 9008813, which PET-MAD relaxed first."], "structure_relaxed_by_PET_MAD": {"cell_angstrom": [[0.0, 5.168, 0.0], [-7.362, 0.0, 0.0], [0.0, 0.0, 29.233]], "elements": ["O", "O", "Y", "O", "Al", "Al", "O", "Y", "O", "O", "O", "O", "Y", "O", "Al", "Al", "O", "Y", "O", "O", "O", "O", "Y", "O", "Al", "Al", "O", "Y", "O", "O", "O", "O", "Y", "O", "Al", "Al", "O", "Y", "O", "O", "Pd", "Pd", "Pd", "Cu", "Cu", "Cu", "Pd", "Pd", "Pd", "Cu", "Cu", "Cu", "Pd", "Pd", "Pd", "Cu", "Cu", "Cu", "Pd", "Pd", "Pd", "Cu", "Cu", "Cu"], "positions_angstrom": [[-7.246, 1.644, 5.5], [-3.8, 1.644, 5.5], [-1.842, 2.442, 6.146], [-5.522, 4.74, 6.19], [-7.26, 0.127, 6.499], [-3.785, 0.127, 6.499], [-1.841, 0.217, 6.425], [-5.522, 2.555, 6.552], [-3.39, 3.669, 7.439], [-0.292, 3.669, 7.439], [-4.002, 1.036, 8.054], [-7.042, 1.036, 8.054], [-1.841, 5.053, 8.748], [-5.522, 3.032, 8.93], [-7.33, 2.597, 9.038], [-3.714, 2.597, 9.038], [-1.841, 2.172, 9.087], [-5.522, 0.053, 9.427], [-0.323, 4.102, 10.169], [-3.358, 4.102, 10.169], [-7.048, 1.524, 10.689], [-3.995, 1.525, 10.69], [-1.846, 2.631, 11.375], [-5.521, 4.736, 11.674], [-0.013, -0.008, 11.775], [-3.671, -0.008, 11.784], [-1.842, 0.433, 11.905], [-5.518, 2.486, 12.084], [-3.359, 3.602, 12.793], [-0.323, 3.598, 12.77], [-4.0, 1.037, 13.441], [-7.051, 1.033, 13.442], [-1.846, 5.14, 14.198], [-5.523, 2.887, 14.378], [-0.091, 2.656, 14.314], [-3.6, 2.653, 14.348], [-1.843, 2.128, 14.585], [-5.529, 5.102, 14.886], [-0.213, 4.151, 15.336], [-3.475, 4.167, 15.378], [-5.632, 5.407, 17.606], [-10.581, 6.967, 17.414], [-7.995, 3.798, 17.416], [-8.039, 6.399, 17.437], [-5.627, 7.946, 17.454], [-10.574, 4.372, 17.305], [-6.847, 7.101, 19.574], [-4.362, 3.699, 19.526], [-9.326, 5.356, 19.467], [-6.882, 4.493, 19.597], [-4.361, 6.305, 19.585], [-9.279, 7.959, 19.445], [-5.607, 5.375, 21.636], [-10.515, 7.098, 21.636], [-8.061, 3.652, 21.636], [-8.061, 6.237, 21.636], [-5.607, 7.959, 21.636], [-10.515, 4.514, 21.636], [-6.834, 7.098, 23.733], [-4.38, 3.652, 23.733], [-9.288, 5.375, 23.733], [-6.834, 4.514, 23.733], [-4.38, 6.237, 23.733], [-9.288, 7.96, 23.733]]}, "structure_relaxed_by_DFT": {"cell_angstrom": [[0.0, 5.168, 0.0], [-7.362, 0.0, 0.0], [0.0, 0.0, 29.233]], "elements": ["O", "O", "Y", "O", "Al", "Al", "O", "Y", "O", "O", "O", "O", "Y", "O", "Al", "Al", "O", "Y", "O", "O", "O", "O", "Y", "O", "Al", "Al", "O", "Y", "O", "O", "O", "O", "Y", "O", "Al", "Al", "O", "Y", "O", "O", "Pd", "Pd", "Pd", "Cu", "Cu", "Cu", "Pd", "Pd", "Pd", "Cu", "Cu", "Cu", "Pd", "Pd", "Pd", "Cu", "Cu", "Cu", "Pd", "Pd", "Pd", "Cu", "Cu", "Cu"], "positions_angstrom": [[-7.246, 1.644, 5.5], [-3.8, 1.644, 5.5], [-1.842, 2.442, 6.146], [-5.522, 4.74, 6.19], [-7.26, 0.127, 6.499], [-3.785, 0.127, 6.499], [-1.841, 0.217, 6.425], [-5.522, 2.555, 6.552], [-3.39, 3.669, 7.439], [-0.292, 3.669, 7.439], [-4.002, 1.036, 8.054], [-7.042, 1.036, 8.054], [-1.841, 5.053, 8.748], [-5.522, 3.032, 8.93], [-7.33, 2.597, 9.038], [-3.714, 2.597, 9.038], [-1.841, 2.172, 9.087], [-5.522, 0.053, 9.427], [-0.323, 4.102, 10.169], [-3.358, 4.102, 10.169], [-7.048, 1.523, 10.674], [-3.995, 1.525, 10.675], [-1.845, 2.63, 11.379], [-5.521, 4.74, 11.667], [-0.013, -0.006, 11.771], [-3.672, -0.004, 11.778], [-1.843, 0.432, 11.886], [-5.519, 2.484, 12.077], [-3.364, 3.607, 12.78], [-0.316, 3.598, 12.75], [-4.003, 1.036, 13.414], [-7.049, 1.036, 13.413], [-1.849, 5.135, 14.19], [-5.522, 2.872, 14.364], [-0.091, 2.654, 14.294], [-3.602, 2.651, 14.331], [-1.843, 2.13, 14.542], [-5.534, 5.092, 14.852], [-0.204, 4.154, 15.291], [-3.486, 4.164, 15.353], [-5.65, 5.438, 17.552], [-10.586, 7.01, 17.372], [-8.015, 3.819, 17.372], [-8.053, 6.415, 17.44], [-5.644, 7.983, 17.44], [-10.598, 4.42, 17.268], [-6.835, 7.1, 19.534], [-4.358, 3.697, 19.472], [-9.323, 5.356, 19.422], [-6.877, 4.488, 19.539], [-4.354, 6.302, 19.523], [-9.264, 7.96, 19.406], [-5.602, 5.376, 21.566], [-10.51, 7.099, 21.566], [-8.056, 3.653, 21.566], [-8.056, 6.237, 21.566], [-5.602, 7.96, 21.566], [-10.51, 4.515, 21.566], [-6.829, 7.099, 23.663], [-4.375, 3.653, 23.663], [-9.283, 5.376, 23.663], [-6.829, 4.515, 23.664], [-4.375, 6.237, 23.664], [-9.283, 7.96, 23.664]]}, "run_times": ["search of a film's placings with PET-MAD (64 atoms): 57 s on 16 vCPUs (AMD EPYC).", "r²SCAN+rVV10 relaxation of a slab, 5 runs (24 to 64 atoms): 57 to 115 s each on 16 vCPUs (AMD EPYC, Intel Xeon).", "r²SCAN+rVV10 levels of a slab (64 atoms): 81 s on 16 vCPUs (AMD EPYC)."]}